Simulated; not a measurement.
{"formula": "CaSb2", "space_group": "Cmcm", "property": "optical response and colour of a metal", "method": {"name": "r²SCAN+rVV10", "program": "dft", "known_error": "In our tests on 21 metals, its reflectance near 633 nm missed the measured one by 4 percentage points in the median, but by 19 to 28 in copper, TiN and AuAl₂, and in an earlier test by 38 in VN."}, "notes": ["The spectrum is that of independent particles, without local fields or spin–orbit coupling. The free electrons' damping isn't calculated, but taken as 0.1 eV. The transitions between bands are smeared by 0.1 eV, and their lifetimes, which would smooth peaks and dips, are left out.", "A reflectance is a flat surface's at normal incidence, and the colour is that of its mirror reflection in daylight. They and ε are means over polarisations. The film is free-standing and has that mean ε, and the sunlight is AM1.5G. The sphere is far smaller than the wavelength, and a value for a range is a mean over photon energy. The dip is the lowest clear local minimum from 390 to 750 nm, and its place is only rough.", "The lowest plasmon is taken as the first energy at which ε₁ rises through zero with an ε₂ under 2, or under 5 if that zero is sharp. The strongest peak of energy loss can lie far higher. Over 8 eV ε₁ often grazes zero, so the plasmon can be many eV wide, and another zero could have counted. Its energy hasn't been tested against measurement."], "structure": {"cell": {"a": 4.602, "b": 17.273, "c": 4.241}, "sites": [["Ca", "4c", 0, 0.1066, 0.25], ["Sb", "4c", 0, 0.4412, 0.25], ["Sb", "4c", 0, 0.7437, 0.25]], "relaxed_in": "r²SCAN+rVV10", "starting_structure": "a calculated one from the Alexandria database"}, "values": {"unscreened_plasma_energy_of_free_electrons_eV": 4.75, "least_unscreened_plasma_energy_over_polarisations_eV": 1.52, "polarisation_of_plasmon_and_onset": "along a", "lowest_plasmon_eV": 14.48, "interband_onset_eV": null, "reflectance_percent": {"450 nm": 46, "550 nm": 53, "633 nm": 61, "650 nm": 63}, "permittivity_at_633_nm": {"ε1": -3.3, "ε2": 15}, "dip_in_reflectance": {"wavelength_nm": 480, "reflectance_percent": 45}, "interband_ε2": {"0.5 eV": 46, "0.75 eV": 41, "1 eV": 29, "1.25 eV": 22, "1.5 eV": 18, "2 eV": 14, "3 eV": 13, "5 eV": 7.1}, "plasmonic_quality_−ε1/ε2_at_633_nm": 0.23, "colour_CIELAB": {"L*": 78, "a*": 6, "b*": 7, "C*": 9}, "sunlight_absorbed_by_an_opaque_piece_percent": 37, "daylight_through_a_10_nm_film_percent": 32, "width_of_hyperbolic_range_eV": 0.74, "absorption_of_a_small_sphere_in_water_um2_per_um3": {"400 to 700 nm": 21, "700 to 1350 nm": 4.0}, "mean_interband_ε2_from_800_to_2500_nm": 30}, "ground_state": {"method": "r²SCAN+rVV10", "program": "dft", "energy_above_hull_meV_per_atom": 0, "magnetic_order": "none"}, "notes_on_the_results": {"notes": ["The free electrons' plasma energy is 4.75 eV (6.2 along a, 1.5 along b and 5.2 along c). The plasmon is given for light polarised along a, where the crystal conducts best. That polarisation's ε₁ first rises through zero at 2.49 eV, but with an ε₂ of 6.2 that is too damped to count as a plasmon. The lowest zero that is sharp, or has little loss, is the plasmon at 14.48 eV.", "For light polarised along a, the ε₂ of the transitions between bands is already over 1 at 0.3 eV, the lowest energy that is looked at, so no onset is given. A clear window, in which it stays under 1 just above the plasmon, is looked for only where the plasmon lies under 5 eV.", "At 633 nm, by axis, ε is −6.5 + 5.8i along a, 8.7 + 23i along b and −12 + 15i along c. Depending on the polarisation, it reflects 65% along a, 51% along b and 68% along c, a contrast of 17 points.", "Between 0.5 and 5 eV, a small sphere of it in water absorbs with its most prominent peak at 2.28 eV, where its cross-section for each volume is 25 μm² per μm³ and ε is −2.3 + 5.3i for the polarisation that absorbs most. By 5 eV that cross-section has risen further, to 76. The sphere's plasmon needs ε₁ near −3.5 and a small ε₂.", "From 0.33 eV to 1.07 eV the crystal is hyperbolic: ε₁ is negative for one polarisation and positive for another, and in both larger in size than ε₂. The loss matters least at 0.52 eV, where ε is −131 + 76i along a, 28 + 12i along b and −65 + 93i along c. Its lower end is set by the positive ε₁, and just beyond it ε is 15 + 15i along b. Its upper end is set by the positive ε₁, and just beyond it ε is 29 + 29i along b."]}, "run_times": {"this_property": ["r²SCAN+rVV10 single point with independent-particle optics (6 atoms, 384 k-points, 192-point k-mesh for the optics, 99 bands, k·p interpolation between the k-points): 75 s on 4 vCPUs (AMD EPYC)."]}}